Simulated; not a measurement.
{"formula": "ZrCo4B4", "space_group": "P4_2/n", "property": "relaxed structure and formation energy", "method": {"name": "r²SCAN", "program": "dft", "known_error": "On magnetic metals in our tests, it missed measured formation enthalpies by 0.08 eV per atom and volumes by 2% on average. Its competing phases and elements may have used any of our builds. Put on one zero, their energies agreed within 0.13 meV per atom in nine of ten, but about one magnetic run in fifty ended in another state."}, "notes": ["A learned potential took the relaxation's first steps, and DFT finished it. No distortion of lower symmetry was looked for, except any that an order of spins or orbitals brings, so the crystal may be unstable against one.", "The hull is built from a list of measured and predicted phases of these elements, in the same method. Most of those were relaxed by a learned potential and then loosely by DFT, which in a few left the potential's cell as it was.", "In our tests the cohesive energies of 22 transition metals missed by 0.4 eV per atom on average, and a compound carries its elements' errors in proportion.", "The states at the Fermi level are averaged over about 0.1 eV.", "The formation energy is relative to ω-Zr (lower in r²SCAN than its usual form), ferromagnetic fcc Co (lower in r²SCAN than its usual form) and α-rhombohedral B.", "r²SCAN puts the magnetic metals Cr, Fe and Co too low in energy beside many of their compounds, so one that has been made can seem unstable, most of all where that element is among its competing phases. In our tests, the formation energies of CoSb, Co₂P, Zr₂Co, HfCo₂, FeGe, FeSi and Cr₃Si lay about 0.1 to 0.2 eV per atom above measured ones, but those of Pt's alloys with Cr or Fe (CrPt₃, FePt, FePt₃ and Fe₃Pt) lay about as far below.", "r²SCAN can give a metal moments that are too large, or that the real one lacks, and can choose the wrong order."], "structure": {"origin_choice": 2, "cell": {"a": 4.94, "c": 6.796}, "sites": [["Zr", "2a", 0.25, 0.25, 0.25], ["Co", "8g", 0.0015, 0.2289, 0.6156], ["B", "8g", 0.073, 0.7677, 0.0866]], "relaxed_in": "r²SCAN", "before_relaxation": {"source": "a calculated one from the Alexandria database", "space_group": "P4_2/nmc", "origin_choice": 2, "cell": {"a": 4.945, "c": 6.89}, "sites": [["Zr", "2a", 0.75, 0.25, 0.75], ["Co", "8g", 0.25, 0.5003, 0.611], ["B", "8g", 0.25, 0.0742, 0.9075]]}}, "values": {"formation_energy_eV_per_atom": -0.451, "energy_above_hull_meV_per_atom": 31, "cohesive_energy_eV_per_atom": 5.94, "band_gap_eV": 0.0, "states_at_fermi_level_per_eV_per_atom": 0.22, "unenhanced_sommerfeld_coefficient_mJ_per_K2_per_mol_of_atoms": 0.52, "density_g_per_cm3": 7.41, "volume_Å3_per_atom": 9.21, "magnetic_order": "antiferromagnetic", "kind_of_order_is_decided_in_this_method": true, "net_moment_μB_per_formula_unit": 0.0, "dimensions_of_bonding": 3, "is_polar": false, "nearest_neighbours_Å": {"B–B": 1.76, "Co–B": 2.0, "Zr–B": 2.77}, "neighbours": {"Zr": "12 B (4 at 2.77, 4 at 2.79 and 4 at 2.92 Å) and 12 Co (4 at 2.77, 4 at 2.82 and 4 at 3.00 Å)", "Co": "5 B (1 at 2.00, 1 at 2.04 and 3 at 2.06 Å), 5 Co at 2.46 to 2.75 Å and 3 Zr (1 at 2.77, 1 at 2.82 and 1 at 3.00 Å)", "B": "1 B at 1.76 Å, 5 Co (1 at 2.00, 1 at 2.04 and 3 at 2.06 Å) and 3 Zr (1 at 2.77, 1 at 2.79 and 1 at 2.92 Å)"}, "lowest_mixture_of_other_formulas": [{"formula": "CoB", "space_group": "Pnma", "share_of_atoms": 0.444, "formation_energy_eV_per_atom": -0.287, "structure_is_from": "the Materials Project"}, {"formula": "ZrB2", "space_group": "P6/mmm", "share_of_atoms": 0.333, "formation_energy_eV_per_atom": -1.063, "structure_is_from": "the Materials Project"}, {"formula": "Co", "share_of_atoms": 0.222}], "energy_above_that_mixture_meV_per_atom": 31}, "notes_on_the_results": {"notes": ["The crystal's relaxation began in space group P4_2/nmc with 18 atoms in the primitive cell, and didn't keep that symmetry.", "No other structure of this formula was found to lie lower.", "Against the structure on which the magnetic orders were first compared, the lowest one's relaxation shifts atoms by up to 0.11 Å."]}, "run_times": {"relaxation_and_ground_state": ["The learned potential PET-OMat, first guess at the structure, which DFT may not use (18 atoms): 10 s on 4 vCPUs (Intel Xeon).", "r²SCAN single point, 5 runs (18 atoms): from 15 s (256 k-points, light settings) to 44 s (256 k-points, spin-polarised, light settings) on 4 vCPUs (AMD EPYC), summing to 2.3 min.", "r²SCAN single point, 32 runs (spin-polarised): from 15 s (18 atoms, 256 k-points, light settings) to 77 s (36 atoms, 128 k-points, light settings) on 16 vCPUs (AMD EPYC), summing to 17 min.", "r²SCAN relaxation, 9 runs: from 10 s (18 atoms, 216 k-points, 7 steps) to 2.5 min (36 atoms, 128 k-points, spin-polarised, 7 steps) on 16 vCPUs (AMD EPYC), summing to 9.4 min.", "r²SCAN single point with band energies (36 atoms, 245 k-points, bands at 97 k-points, spin-polarised): 59 s on 16 vCPUs (AMD EPYC).", "Together these used 7.6 vCPU-hours."]}}